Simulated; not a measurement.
{"formula": "SrGe2", "space_group": "P-3m1", "property": "relaxed structure and ground state", "method": {"name": "PBE", "program": "dft", "in_general": "The crystal is relaxed with density functional theory in a plane-wave PAW code, using PBE, a GGA functional, with spin. DFT starts from a learned potential's guess (PET-MAD or PET-OMat) where that lies near the starting structure, and from the starting structure too where the guess goes far. A few collinear magnetic orders are tried wherever a moment survives, and the relaxation keeps the starting symmetry unless such an order lowers it. All this is at 0 K, for perfectly ordered crystals, without zero-point energy, spin–orbit coupling, a Hubbard U or long-range dispersion forces."}, "values": {"volume_Å3_per_atom": 26.0, "density_g_per_cm3": 4.96, "formation_energy_eV_per_atom": -0.5, "band_gap_eV": 0.0, "magnetic_order": "none"}, "structure": {"cell": {"a": 4.172, "c": 5.176}, "sites": [["Sr", "1a", 0, 0, 0], ["Ge", "2d", "1/3", "2/3", 0.4033]], "relaxed_in": "PBE", "starting_structure": "a measured one from the Crystallography Open Database", "before_relaxation": {"space_group": "P-3m1", "cell": {"a": 4.104, "c": 5.165}, "sites": [["Sr", "1a", 0, 0, 0], ["Ge", "2d", "1/3", "2/3", 0.406]]}}, "measured": ["Measured at an unlisted temperature: a = 4.104 Å and c = 5.165 Å (Zeitschrift für Naturforschung B 34, 524, 1979; COD 7221212). That crystal was made under high pressure. The relaxed volume is 3.6% larger. In the measured cell, the relaxed fractional coordinates put every atom within 0.02 Å of its measured place."], "notes_on_the_results": {"notes": ["Relaxed SrGe₂: space group P-3m1, 3 atoms in the primitive cell, 26.00 Å³ per atom, 4.96 g/cm³", "Neighbours: Sr has 6 Ge at 3.19 Å [octahedron, angles 82 to 98°]. Ge has 3 Ge at 2.61 Å and 3 Sr at 3.19 Å.", "Formation energy: −0.500 eV per atom, from fcc Sr (space group Fm-3m) and Ge (space group Fd-3m).", "Magnetism: no moments survive from a start with parallel spins.", "Band gap (PBE): none, as the valence and conduction bands overlap, by at least 0.35 eV. The density of states at the Fermi level, averaged over about 0.1 eV, is 0.14 per eV per atom."]}, "run_times": {"this_calculation": ["PBE single point, 3 runs (3 atoms): from 3 s (144 k-points, spin-polarised) to 6 s (525 k-points, spin-polarised, light settings) on 4 vCPUs, summing to 14 s.", "PBE relaxation (3 atoms, 486 k-points, 6 steps): 8 s on 4 vCPUs (Intel Xeon).", "PBE relaxation (3 atoms, 3,159 k-points, 6 steps): 5 s on 16 vCPUs (AMD EPYC).", "PBE single point with band energies, 4 runs (3 atoms, 800 k-points): from 5 s (bands at 15 k-points) to 13 s (bands at 886 k-points) on 4 vCPUs, summing to 32 s.", "Together these used 4.9 vCPU-minutes."]}}